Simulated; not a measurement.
{"formula": "Rb3Sc3PaTe8", "space_group": "R-3m", "property": "refractive index and optical absorption", "method": {"name": "r²SCAN+rVV10 by independent particles, moved to HSE06's gap, without excitons, local fields, phonons or spin–orbit coupling", "program": "dft", "known_error": "We have no test on magnets, and in our tests on 54 other crystals with direct gaps over 1.2 eV, it missed the refractive index measured below the gap by 3% on average."}, "notes": ["Spin–orbit coupling, which is left out, splits a partly filled f shell, and may change the gap and this spectrum markedly.", "The onsets share the error of HSE06's gap. We have no test on such magnets, and in our tests on four magnetic dioxides of actinides HSE06 missed the measured gap by 0.3 eV on average.", "The remaining notes are on the crystal's structure and ground state.", "Few compounds of Pa have been made, so a missing competing phase is likelier than usual.", "A partly filled 5f shell has several states in r²SCAN, and a calculation can end in one that is up to 0.1 eV per atom above the lowest, with another gap and another ranking of the magnetic orders.", "The ground state's two gaps alone don't show whether spin–orbit coupling has inverted the bands.", "With spin–orbit coupling a gap in r²SCAN+rVV10 is usually too narrow, unless the bands are inverted, so it needn't be nearer the real one than the gap without.", "r²SCAN+rVV10 can choose the wrong magnetic order, or give one to a crystal that really has none."], "caution": "Some of these results are doubtful; see the notes after them.", "values": {"refractive_index_at_long_wavelengths": 2.48, "electronic_permittivity": 6.17, "refractive_index_at_589_nm": 2.71, "refractive_index_at_589_nm_by_polarisation": {"across c": 2.83, "along c": 2.46}, "birefringence_at_long_wavelengths": 0.251, "birefringence_at_589_nm": 0.374, "abbe_number": null, "onset_of_direct_absorption_at_1_per_μm_eV": 1.8, "onset_above_band_gap_eV": 0.22, "onset_of_direct_absorption_at_10_per_μm_eV": 3.05, "direct_absorption_at_589_nm_per_μm": 0.55, "efficiency_of_an_ideal_solar_cell_0.5_μm_thick_by_direct_absorption_percent": 14.3}, "structure": {"cell": {"a": 8.587, "c": 25.493}, "sites": [["Rb", "9d", 0.5, 0, 0.5], ["Sc", "9e", 0.5, 0, 0], ["Pa", "3a", 0, 0, 0], ["Te", "6c", 0, 0, 0.2699], ["Te", "18h", 0.159, 0.841, 0.6007]], "relaxed_in": "r²SCAN+rVV10", "starting_structure": "a calculated one from the Alexandria database"}, "ground_state": {"method": "r²SCAN+rVV10", "program": "dft", "energy_above_hull_meV_per_atom": 2, "magnetic_order": "ferromagnetic", "kind_of_order_is_decided_in_this_method": false}, "notes_on_the_results": {"notes": ["Every transition is moved up by 1.13 eV, which makes the least direct gap 1.63 eV, as in HSE06. The band gap in HSE06 is 1.57 eV, and without a phonon or the flip of a spin nothing is absorbed between the two.", "The transition across r²SCAN+rVV10's least direct gap, at Γ, is forbidden or nearly so: its Kane energy 2|p|²/m is under 0.01 eV. The first transition at that point whose mean Kane energy is 1 eV or more lies 1.38 eV higher.", "Some polarisation reaches 1 per μm at 1.76 eV, but from 2.42 to 2.90 eV none does, and only at 3.02 eV do they all. By axis, it is first reached at 1.76 eV across c and 3.02 eV along c. In between, the strongest absorption falls back to 0.06 per μm, at 2.56 eV.", "Up to 9 eV, the mean ε₂, smoothed by 0.1 eV, has peaks of 0.31 at 1.9 eV, 11 at 3.5 eV, 8.3 at 5.1 eV and 6.9 at 7.6 eV.", "Light of 589 nm lies above the direct gap, so the index there is the real part of a complex one, which we haven't tested and which can change fast with the wavelength. The mean index rises by 0.2566 from 656 to 486 nm, for an Abbe number of 6.7, which doesn't count, since the crystal absorbs at or near those wavelengths.", "Sunlight (AM1.5G) offers 26.4 mA/cm² above the band gap of 1.57 eV, of which a film 500 nm thick on a mirror, with no reflection at its front, absorbs 12.4 by direct transitions. With only the radiative loss of a perfect absorber with that gap, a film's efficiency would be 14.3%. That is as uncertain as the absorption near the edge.", "The shift exceeds the gap that it corrects, so the strength of the absorption near the edge is uncertain. Where that absorption is strong, the index is uncertain too, even at long wavelengths. In a magnet one shift for all transitions is crude, and those within an ion's own shell, which colour many such crystals, are missing. With Pa, spin–orbit coupling could lower the edge by anything from almost nothing to about 1.2 eV, and no value from this spectrum is corrected for that. If p, d or f levels of Pa and Te form a band edge, spin–orbit coupling mixes them, which can brighten a weak or forbidden transition, though not one that parity forbids, and can shrink the spread between polarisations. r²SCAN+rVV10 misplaces the f levels of Pa, so the transitions from or to them are unreliable.", "A weaker band lies below the main absorption, and the onset at 1 per μm may be either's.", "The remaining notes are on the crystal's structure and ground state.", "The ground state's moments on protactinium are the spins alone, without the orbital moments that spin–orbit coupling brings. The real moments on protactinium, and their order, may be quite different, or they may vanish.", "The magnetic order is undecided, since the lowest states are too close to rank with confidence.", "In r²SCAN+rVV10, a gap as narrow as this crystal's is often half the real one, or less."]}, "run_times": {"this_property": ["HSE06 single point with band energies (15 atoms, 16 k-points, bands at 3 k-points, spin-polarised): 4.9 min on 16 vCPUs (Intel Xeon).", "HSE06 single point with band energies (15 atoms, 16 k-points, bands at 3 k-points, spin-polarised): 2.6 min on 32 vCPUs (Intel Xeon).", "PBEsol+U single point, 6 runs (15 atoms, 9 k-points, spin-polarised): 22 s to 6.3 min each on 4 vCPUs (Intel Xeon), summing to 23 min.", "PBEsol+U search for the lowest filling of the orbitals (15 atoms, 9 k-points, spin-polarised, light settings): 4.0 min on 4 vCPUs (Intel Xeon).", "r²SCAN+rVV10 single point with independent-particle optics, 2 runs (15 atoms, 98 k-points, spin-polarised): 1.8 min (1 k-point for the optics, 48 empty bands) and 13 min (119 empty bands, k·p interpolation between the k-points) on 16 vCPUs (Intel Xeon).", "Together these used 8.4 vCPU-hours."]}}